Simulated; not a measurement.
{"material": "TiP on β-Ga₂O₃(100)", "family": "contacts to zinc oxide and gallium oxide", "design": {"semiconductor": "beta-Ga2O3", "face": "(100)", "contact": "TiP"}, "name": "TiP on β-Ga₂O₃(100)", "semiconductor": "beta-Ga2O3", "semiconductor_face": "(100)", "contact": "TiP", "contact_structure": "relaxed from COD 9008969", "contact_space_group": "P6_3/mmc", "spin": "none, so any magnetic order is left out", "terminating_element": null, "segregated_element": null, "method": "Periodic cells of alternating semiconductor and contact, each with two interfaces and its own orientation of the contact, which takes the strain. The learned potential PET-MAD chose each cell's endings and arrangement. The DFT code then relaxed all but the semiconductor's middle in r²SCAN (PAW, 480 eV). A barrier joins r²SCAN's Fermi level to the bulk's HSE06 band edges through the electrostatic potential in that middle. It and the interface energy are means of the cell's two interfaces. The interface energy is against the bulk semiconductor and the strained contact, whose strain energy is the learned potential's, at the chemical potentials given, which are in the middle of any range that is left free, and against the pure element for any added atoms. That with no reservoir has each cell at the potentials that favour it least, of those that the two crystals allow. A relaxation has settled once its forces are under 0.12 eV/Å and the next step promises under 0.03 eV, or once they are under 0.35 eV/Å and two steps have gained under 0.03 eV.", "check_against_measurements": {"summary": "This method failed its comparison with measurements on such contacts. Against published electron barriers of 28 contacts on ZnO and β-Ga₂O₃, it was 0.57 eV off (root mean square), and 0.28 eV too low on average. The difference between two contacts was 0.75 eV off, which is worse than the 0.25 eV of predicting none, as it makes barriers vary with the metal far more than measured ones do. Compounds and interface energies are unchecked. That comparison came before the search was made to favour stoichiometric faces, and a rerun of most of its cases was still worse than predicting none. The calculated gaps of ZnO and β-Ga₂O₃ are only 2.50 and 4.19 eV, against a measured 3.35 (as quoted in Allen's thesis, University of Canterbury, 2008) and 4.88 (as quoted by Mock et al., Physical Review B 96, 245205, 2017), so hole barriers are probably too low. So these values are this method's, and aren't known to be a real contact's.", "properties": {}}, "notes": ["every interface is clean and at 0 K; the search lets the outer 3 to 4 Å of each crystal mix, which for a reactive metal can take up most or all of the contact, as that may be only 11 Å thick", "the search is short and can miss the lowest arrangement, and the barriers have no image lowering or band bending", "the k-mesh is shifted to leave out the zone's centre, so states at a band's very edge aren't sampled; a negative barrier means that the Fermi level lies in the band, and its size is rough", "in choosing the cells, any more or less O than a stoichiometric face has was priced at whichever end of the semiconductor's range of chemical potentials favours it least"], "caution": "Some of these results are doubtful; see the notes after them.", "electron_barrier_eV": 0.15, "hole_barrier_eV": 4.04, "hse06_band_gap_eV": 4.19, "interface_energy_J_per_m2": -0.56, "interface_energy_with_no_reservoir_J_per_m2": 2.17, "values_are": "means over the cells", "cells_without_a_result": 0, "barrier_standard_error_eV": 0.28, "barrier_standard_error_is": "from the difference between a cell's two interfaces", "chemical_potentials_against_the_elements_eV": {"Ga": -2.61, "O": -1.74, "Ti": -1.32, "P": -1.32}, "cells": [{"contact_face": "(0001)", "contact_strains_percent": [0.3, -5.1], "area_angstrom2": 70.6, "formula": "Ga65O106P28Ti35", "electron_barrier_eV": 0.15, "hole_barrier_eV": 4.04, "interface_energy_J_per_m2": -0.56, "rough_electron_barriers_at_the_semiconductors_upper_and_lower_faces_from_the_field_in_its_middle_eV": [-0.13, 0.43], "depth_of_the_deepest_atom_whose_bonding_differs_from_the_bulks_angstrom": 3.9, "k_mesh": [4, 2, 1], "largest_force_eV_per_angstrom": 0.062, "relaxation_settled": true, "thickest_mixed_layer_angstrom": 0.2, "contact_atoms": 63, "contact_atoms_over_3.6_angstrom_from_the_semiconductors": 35, "structure_from_the_learned_potential": {"lattice_angstrom": [[-6.077, 0.0, 0.0], [-3.038, -11.616, 0.0], [-3.502, -5.384, 39.852]], "species": ["Ti", "Ti", "Ti", "Ti", "Ti", "Ti", "Ti", "P", "P", "P", "P", "P", "P", "P", "Ti", "Ti", "Ti", "Ti", "Ti", "Ti", "O", "Ti", "O", "O", "O", "O", "Ga", "O", "Ga", "O", "Ga", "O", "O", "O", "O", "O", "Ga", "O", "O", "Ga", "O", "O", "Ga", "O", "Ga", "Ga", "Ga", "Ga", "Ga", "O", "O", "O", "O", "O", "O", "O", "O", "Ga", "Ga", "Ga", "Ga", "Ga", "Ga", "Ga", "Ga", "O", "O", "O", "O", "O", "O", "O", "O", "O", "O", "O", "O", "O", "O", "O", "O", "Ga", "Ga", "Ga", "Ga", "Ga", "Ga", "Ga", "Ga", "O", "O", "O", "O", "O", "O", "O", "O", "Ga", "Ga", "Ga", "Ga", "Ga", "Ga", "Ga", "Ga", "O", "O", "O", "O", "O", "O", "O", "O", "O", "O", "O", "O", "O", "O", "O", "O", "Ga", "Ga", "Ga", "Ga", "Ga", "Ga", "Ga", "Ga", "O", "O", "O", "O", "O", "O", "O", "O", "Ga", "Ga", "Ga", "Ga", "Ga", "Ga", "Ga", "Ga", "O", "O", "O", "O", "O", "O", "O", "O", "O", "O", "O", "O", "O", "O", "O", "O", "Ga", "Ga", "Ga", "Ga", "Ga", "Ga", "Ga", "Ga", "O", "O", "O", "O", "O", "O", "O", "O", "Ga", "Ga", "Ga", "Ga", "Ga", "O", "Ga", "O", "O", "O", "O", "O", "O", "O", "O", "Ti", "Ti", "Ti", "Ti", "Ti", "Ti", "Ti", "P", "P", "P", "P", "P", "P", "P", "Ti", "Ti", "Ti", "Ti", "Ti", "Ti", "Ti", "P", "P", "P", "P", "P", "P", "P", "Ti", "Ti", "Ti", "Ti", "Ti", "Ti", "Ti", "P", "P", "P", "P", "P", "P", "P"], "cartesian_positions_angstrom": [[-0.902, -1.822, -17.87], [-4.001, -0.112, -17.867], [-3.876, -6.693, -17.856], [-6.969, -8.424, -17.861], [-3.873, -10.085, -17.869], [-4.016, -3.493, -17.829], [-7.018, -5.09, -17.82], [-1.993, -0.174, -16.565], [-4.89, -8.332, -16.529], [-2.091, -3.413, -16.418], [-5.133, -5.12, -16.292], [-7.976, -10.068, -16.306], [-1.783, -6.821, -16.273], [-4.833, -1.799, -16.242], [-5.794, -9.996, -15.207], [-3.114, -5.276, -15.074], [-0.074, -0.264, -15.002], [-6.33, -3.167, -14.966], [-3.068, -8.389, -14.795], [-5.816, -6.997, -14.351], [-1.309, -1.573, -14.307], [-3.163, -1.238, -14.057], [-3.944, -6.86, -14.067], [-6.355, -8.687, -13.76], [-5.798, -11.092, -13.556], [-5.095, -0.228, -13.5], [-4.349, -4.232, -13.014], [-2.842, -9.055, -13.076], [-1.502, -4.681, -12.98], [-6.076, -3.33, -13.042], [-7.432, -10.201, -12.902], [-6.198, -5.985, -12.967], [-3.324, -2.507, -12.812], [-1.567, -4.238, -11.1], [-4.522, -4.176, -11.082], [-7.453, -10.044, -11.047], [-3.086, -8.615, -10.932], [-4.551, -7.351, -11.004], [-4.574, -9.89, -10.985], [-6.111, -2.77, -10.869], [-7.583, -7.464, -10.946], [-1.51, -1.543, -10.936], [-3.059, -2.67, -10.813], [-4.63, -1.558, -10.825], [-6.004, -8.582, -10.68], [-4.551, -11.501, -10.068], [-4.548, -5.763, -10.052], [-1.522, -5.834, -10.027], [-7.598, -11.586, -9.922], [-6.07, -5.755, -9.04], [-3.038, -5.732, -9.024], [-3.066, -11.481, -8.991], [-6.044, -11.536, -8.994], [-6.102, -2.978, -8.948], [-3.02, -8.71, -8.944], [-3.042, -2.938, -8.93], [-6.069, -8.716, -8.827], [-4.578, -2.891, -7.891], [-1.526, -2.885, -7.867], [-4.51, -8.691, -7.837], [-7.619, -8.682, -7.83], [-6.071, -5.864, -7.047], [-3.037, -5.849, -7.042], [-3.032, -0.062, -7.038], [-0.009, -0.057, -7.033], [-4.565, -1.262, -7.066], [-4.544, -7.063, -7.011], [-1.517, -1.275, -7.01], [-7.598, -7.055, -7.012], [-4.563, -4.462, -6.907], [-1.519, -4.465, -6.898], [-7.599, -10.276, -6.888], [-4.547, -10.274, -6.877], [-3.035, -11.468, -5.064], [-6.08, -11.47, -5.071], [-6.074, -5.656, -5.069], [-3.04, -5.652, -5.063], [-3.038, -8.846, -4.931], [-6.076, -8.846, -4.931], [-6.076, -3.038, -4.931], [-3.038, -3.038, -4.931], [-7.596, -10.055, -4.864], [-4.557, -10.055, -4.864], [-4.557, -4.247, -4.864], [-1.519, -4.247, -4.864], [-6.076, -1.428, -4.054], [-3.038, -1.428, -4.054], [-6.076, -7.236, -4.054], [-3.038, -7.236, -4.054], [-4.557, -1.385, -3.02], [-1.519, -1.385, -3.02], [-4.557, -7.193, -3.02], [-7.596, -7.193, -3.02], [-7.596, -10.19, -2.931], [-4.557, -10.19, -2.931], [-4.557, -4.382, -2.931], [-1.519, -4.382, -2.931], [-6.076, -10.147, -1.897], [-3.038, -10.147, -1.897], [-3.038, -4.339, -1.897], [-6.076, -4.339, -1.897], [-4.557, -1.52, -1.087], [-1.519, -1.52, -1.087], [-4.557, -7.328, -1.087], [-7.596, -7.328, -1.087], [-3.038, -2.729, -1.02], [-6.076, -2.729, -1.02], [-3.038, -8.537, -1.02], [-6.076, -8.537, -1.02], [-3.038, -0.118, -0.913], [-6.076, -0.118, -0.913], [-3.038, -5.926, -0.913], [-6.076, -5.926, -0.913], [-4.557, -1.303, 0.913], [-1.519, -1.303, 0.913], [-4.557, -7.111, 0.913], [-7.596, -7.111, 0.913], [-7.596, -10.308, 1.02], [-4.557, -10.308, 1.02], [-4.557, -4.5, 1.02], [-1.519, -4.5, 1.02], [-6.076, -11.517, 1.087], [-3.038, -11.517, 1.087], [-3.038, -5.709, 1.087], [-6.076, -5.709, 1.087], [-4.557, -2.89, 1.897], [-1.519, -2.89, 1.897], [-4.557, -8.698, 1.897], [-7.596, -8.698, 1.897], [-3.038, -2.847, 2.931], [-6.076, -2.847, 2.931], [-3.038, -8.655, 2.931], [-6.076, -8.655, 2.931], [-3.038, -0.036, 3.02], [-6.076, -0.036, 3.02], [-3.038, -5.844, 3.02], [-6.076, -5.844, 3.02], [-4.557, -11.61, 4.054], [-7.596, -11.61, 4.054], [-1.519, -5.802, 4.054], [-4.557, -5.802, 4.054], [-3.038, -2.982, 4.864], [-6.076, -2.982, 4.864], [-3.038, -8.79, 4.864], [-6.076, -8.79, 4.864], [-1.519, -4.192, 4.931], [-4.557, -4.192, 4.931], [-7.596, -10.0, 4.931], [-4.557, -10.0, 4.931], [-1.533, -1.566, 5.068], [-4.574, -1.566, 5.078], [-7.575, -7.378, 5.088], [-4.525, -7.371, 5.101], [-6.043, -2.788, 6.854], [-2.954, -2.86, 6.853], [-6.117, -8.549, 6.911], [-3.071, -8.545, 6.959], [-3.191, -0.19, 7.001], [-0.179, -0.192, 7.031], [-2.87, -5.953, 7.069], [-5.908, -5.934, 7.108], [-4.701, -1.344, 7.045], [-1.674, -1.403, 7.055], [-7.511, -7.185, 7.078], [-4.454, -7.131, 7.097], [-6.289, -10.166, 7.794], [-5.517, -4.241, 7.827], [-3.203, -10.177, 7.824], [-2.505, -4.357, 7.916], [-4.759, -10.102, 8.789], [-7.772, -10.17, 8.89], [-4.023, -4.156, 8.963], [-4.845, -1.608, 8.977], [-1.836, -1.826, 8.994], [-6.982, -4.476, 9.021], [-7.624, -7.246, 9.15], [-4.647, -6.967, 9.218], [-6.263, -6.134, 9.755], [-6.388, -1.659, 9.967], [-3.47, -2.439, 9.981], [-3.108, -7.394, 10.115], [-4.897, -10.335, 10.622], [-0.347, 0.014, 10.796], [-7.897, -10.403, 10.792], [-3.334, -9.086, 10.857], [-6.332, -5.839, 11.583], [-6.128, -2.277, 11.749], [-4.484, -4.205, 11.843], [-2.698, -6.919, 11.945], [-5.52, -8.508, 12.285], [-2.132, -3.915, 12.281], [-2.495, -0.743, 12.341], [-3.387, -2.467, 12.629], [-6.256, -4.025, 12.636], [-6.231, -10.463, 12.812], [-0.651, -0.632, 12.806], [-3.355, -5.319, 12.842], [-6.737, -7.23, 12.852], [-3.613, -8.707, 12.884], [-4.547, -0.554, 14.32], [-7.642, -8.906, 14.406], [-4.543, -7.044, 14.46], [-4.418, -10.47, 14.454], [-7.473, -5.502, 14.51], [-4.513, -3.807, 14.509], [-1.415, -2.269, 14.511], [-6.513, -10.522, 15.958], [-0.391, -0.547, 15.992], [-3.452, -2.158, 16.009], [-6.534, -7.195, 16.031], [-3.472, -8.808, 16.027], [-3.447, -5.476, 16.056], [-6.475, -3.854, 16.078], [-2.432, -7.163, 17.437], [-5.452, -5.534, 17.445], [-2.412, -3.823, 17.445], [-8.488, -10.488, 17.402], [-5.476, -8.856, 17.398], [-5.43, -2.175, 17.445], [-2.397, -0.52, 17.401], [-7.448, -5.509, 18.828], [-4.402, -3.85, 18.83], [-1.353, -2.167, 18.825], [-7.458, -8.832, 18.81], [-4.428, -7.203, 18.819], [-4.387, -0.506, 18.817], [-4.405, -10.488, 18.807], [-3.38, -5.536, 20.416], [-6.395, -3.846, 20.424], [-3.349, -2.164, 20.427], [-3.386, -8.854, 20.426], [-6.438, -7.192, 20.434], [-0.317, -0.505, 20.434], [-6.403, -10.461, 20.418]]}, "structure_relaxed_in_r2scan": {"lattice_angstrom": [[-6.077, 0.0, 0.0], [-3.038, -11.616, 0.0], [-3.542, -5.362, 39.736]], "species": ["Ti", "Ti", "Ti", "Ti", "Ti", "Ti", "Ti", "P", "P", "P", "P", "P", "P", "P", "Ti", "Ti", "Ti", "Ti", "Ti", "Ti", "O", "Ti", "O", "O", "O", "O", "Ga", "O", "Ga", "O", "Ga", "O", "O", "O", "O", "O", "Ga", "O", "O", "Ga", "O", "O", "Ga", "O", "Ga", "Ga", "Ga", "Ga", "Ga", "O", "O", "O", "O", "O", "O", "O", "O", "Ga", "Ga", "Ga", "Ga", "Ga", "Ga", "Ga", "Ga", "O", "O", "O", "O", "O", "O", "O", "O", "O", "O", "O", "O", "O", "O", "O", "O", "Ga", "Ga", "Ga", "Ga", "Ga", "Ga", "Ga", "Ga", "O", "O", "O", "O", "O", "O", "O", "O", "Ga", "Ga", "Ga", "Ga", "Ga", "Ga", "Ga", "Ga", "O", "O", "O", "O", "O", "O", "O", "O", "O", "O", "O", "O", "O", "O", "O", "O", "Ga", "Ga", "Ga", "Ga", "Ga", "Ga", "Ga", "Ga", "O", "O", "O", "O", "O", "O", "O", "O", "Ga", "Ga", "Ga", "Ga", "Ga", "Ga", "Ga", "Ga", "O", "O", "O", "O", "O", "O", "O", "O", "O", "O", "O", "O", "O", "O", "O", "O", "Ga", "Ga", "Ga", "Ga", "Ga", "Ga", "Ga", "Ga", "O", "O", "O", "O", "O", "O", "O", "O", "Ga", "Ga", "Ga", "Ga", "Ga", "O", "Ga", "O", "O", "O", "O", "O", "O", "O", "O", "Ti", "Ti", "Ti", "Ti", "Ti", "Ti", "Ti", "P", "P", "P", "P", "P", "P", "P", "Ti", "Ti", "Ti", "Ti", "Ti", "Ti", "Ti", "P", "P", "P", "P", "P", "P", "P", "Ti", "Ti", "Ti", "Ti", "Ti", "Ti", "Ti", "P", "P", "P", "P", "P", "P", "P"], "cartesian_positions_angstrom": [[-0.869, -1.815, -17.774], [-4.025, -0.095, -17.732], [-3.854, -6.662, -17.755], [-6.975, -8.403, -17.724], [-3.844, -10.042, -17.748], [-3.975, -3.477, -17.755], [-6.98, -5.075, -17.736], [-1.976, -0.157, -16.484], [-4.896, -8.283, -16.441], [-2.06, -3.399, -16.339], [-5.12, -5.11, -16.201], [-7.913, -10.061, -16.155], [-1.753, -6.778, -16.167], [-4.829, -1.816, -16.173], [-5.686, -9.984, -15.074], [-3.106, -5.251, -14.961], [-0.078, -0.293, -14.93], [-6.319, -3.174, -14.882], [-3.065, -8.353, -14.821], [-5.755, -6.99, -14.224], [-1.277, -1.59, -14.196], [-3.136, -1.22, -13.978], [-3.909, -6.822, -13.991], [-6.313, -8.665, -13.632], [-5.748, -11.093, -13.456], [-5.023, -0.244, -13.459], [-4.41, -4.253, -12.947], [-2.84, -9.026, -12.997], [-1.487, -4.674, -12.911], [-6.094, -3.295, -12.849], [-7.433, -10.177, -12.91], [-6.13, -5.938, -12.844], [-3.309, -2.538, -12.761], [-1.609, -4.249, -11.019], [-4.5, -4.189, -10.998], [-7.437, -10.047, -11.026], [-3.088, -8.62, -11.043], [-4.557, -7.366, -10.95], [-4.574, -9.898, -10.932], [-6.116, -2.751, -10.901], [-7.582, -7.467, -10.899], [-1.527, -1.544, -10.867], [-3.066, -2.699, -10.8], [-4.625, -1.564, -10.76], [-6.014, -8.604, -10.674], [-4.553, -11.503, -10.036], [-4.553, -5.779, -10.018], [-1.532, -5.844, -9.997], [-7.596, -11.571, -9.921], [-6.077, -5.767, -8.994], [-3.045, -5.752, -8.97], [-3.059, -11.489, -8.957], [-6.052, -11.525, -8.954], [-6.108, -2.971, -8.928], [-3.02, -8.712, -8.926], [-3.049, -2.927, -8.885], [-6.07, -8.707, -8.802], [-4.591, -2.885, -7.889], [-1.526, -2.883, -7.864], [-4.503, -8.689, -7.847], [-7.626, -8.679, -7.834], [-6.073, -5.875, -7.039], [-3.04, -5.861, -7.033], [-3.036, -0.068, -7.032], [-0.01, -0.059, -7.029], [-4.57, -1.272, -7.003], [-4.548, -7.077, -6.959], [-1.519, -1.28, -6.966], [-7.6, -7.068, -6.954], [-4.568, -4.463, -6.876], [-1.52, -4.467, -6.867], [-7.6, -10.276, -6.857], [-4.549, -10.274, -6.852], [-3.036, -11.459, -5.028], [-6.08, -11.462, -5.037], [-6.075, -5.647, -5.033], [-3.042, -5.643, -5.029], [-3.038, -8.846, -4.931], [-6.076, -8.846, -4.931], [-6.076, -3.038, -4.931], [-3.038, -3.038, -4.931], [-7.596, -10.055, -4.864], [-4.557, -10.055, -4.864], [-4.557, -4.247, -4.864], [-1.519, -4.247, -4.864], [-6.076, -1.428, -4.054], [-3.038, -1.428, -4.054], [-6.076, -7.236, -4.054], [-3.038, -7.236, -4.054], [-4.557, -1.385, -3.02], [-1.519, -1.385, -3.02], [-4.557, -7.193, -3.02], [-7.596, -7.193, -3.02], [-7.596, -10.19, -2.931], [-4.557, -10.19, -2.931], [-4.557, -4.382, -2.931], [-1.519, -4.382, -2.931], [-6.076, -10.147, -1.897], [-3.038, -10.147, -1.897], [-3.038, -4.339, -1.897], [-6.076, -4.339, -1.897], [-4.557, -1.52, -1.087], [-1.519, -1.52, -1.087], [-4.557, -7.328, -1.087], [-7.596, -7.328, -1.087], [-3.038, -2.729, -1.02], [-6.076, -2.729, -1.02], [-3.038, -8.537, -1.02], [-6.076, -8.537, -1.02], [-3.038, -0.118, -0.913], [-6.076, -0.118, -0.913], [-3.038, -5.926, -0.913], [-6.076, -5.926, -0.913], [-4.557, -1.303, 0.913], [-1.519, -1.303, 0.913], [-4.557, -7.111, 0.913], [-7.596, -7.111, 0.913], [-7.596, -10.308, 1.02], [-4.557, -10.308, 1.02], [-4.557, -4.5, 1.02], [-1.519, -4.5, 1.02], [-6.076, -11.517, 1.087], [-3.038, -11.517, 1.087], [-3.038, -5.709, 1.087], [-6.076, -5.709, 1.087], [-4.557, -2.89, 1.897], [-1.519, -2.89, 1.897], [-4.557, -8.698, 1.897], [-7.596, -8.698, 1.897], [-3.038, -2.847, 2.931], [-6.076, -2.847, 2.931], [-3.038, -8.655, 2.931], [-6.076, -8.655, 2.931], [-3.038, -0.036, 3.02], [-6.076, -0.036, 3.02], [-3.038, -5.844, 3.02], [-6.076, -5.844, 3.02], [-4.557, -11.61, 4.054], [-7.596, -11.61, 4.054], [-1.519, -5.802, 4.054], [-4.557, -5.802, 4.054], [-3.038, -2.982, 4.864], [-6.076, -2.982, 4.864], [-3.038, -8.79, 4.864], [-6.076, -8.79, 4.864], [-1.519, -4.192, 4.931], [-4.557, -4.192, 4.931], [-7.596, -10.0, 4.931], [-4.557, -10.0, 4.931], [-1.529, -1.575, 5.038], [-4.567, -1.575, 5.048], [-7.579, -7.39, 5.053], [-4.531, -7.386, 5.06], [-6.038, -2.787, 6.827], [-2.956, -2.849, 6.828], [-6.122, -8.547, 6.882], [-3.086, -8.542, 6.913], [-3.174, -0.187, 6.961], [-0.157, -0.185, 6.974], [-2.907, -5.951, 7.007], [-5.942, -5.927, 7.005], [-4.686, -1.347, 7.051], [-1.657, -1.399, 7.062], [-7.532, -7.176, 7.068], [-4.488, -7.13, 7.086], [-6.253, -10.172, 7.785], [-5.552, -4.264, 7.799], [-3.177, -10.179, 7.8], [-2.546, -4.368, 7.887], [-4.724, -10.117, 8.764], [-7.745, -10.163, 8.84], [-4.059, -4.16, 8.921], [-4.826, -1.601, 8.956], [-1.815, -1.812, 8.967], [-7.024, -4.511, 8.959], [-7.683, -7.223, 9.092], [-4.72, -6.98, 9.144], [-6.327, -6.146, 9.769], [-6.372, -1.666, 9.967], [-3.459, -2.442, 9.994], [-3.175, -7.361, 10.082], [-4.815, -10.349, 10.632], [-0.271, 0.018, 10.771], [-7.858, -10.371, 10.769], [-3.289, -9.074, 10.804], [-6.398, -5.835, 11.563], [-6.204, -2.284, 11.725], [-4.507, -4.166, 11.848], [-2.928, -6.853, 11.864], [-5.525, -8.587, 12.298], [-2.157, -3.913, 12.342], [-2.524, -0.699, 12.354], [-3.347, -2.458, 12.693], [-6.255, -4.021, 12.669], [-6.202, -10.471, 12.786], [-0.636, -0.634, 12.798], [-3.423, -5.309, 12.863], [-6.464, -7.138, 12.993], [-3.605, -8.634, 12.847], [-4.563, -0.535, 14.319], [-7.65, -8.827, 14.362], [-4.509, -7.009, 14.502], [-4.403, -10.43, 14.453], [-7.477, -5.468, 14.538], [-4.552, -3.78, 14.544], [-1.424, -2.214, 14.529], [-6.504, -10.47, 15.931], [-0.414, -0.501, 15.993], [-3.461, -2.129, 16.025], [-6.523, -7.149, 16.068], [-3.476, -8.796, 16.033], [-3.442, -5.421, 16.08], [-6.511, -3.811, 16.087], [-2.445, -7.13, 17.45], [-5.464, -5.488, 17.465], [-2.435, -3.774, 17.487], [-8.489, -10.447, 17.402], [-5.478, -8.821, 17.416], [-5.454, -2.131, 17.453], [-2.423, -0.476, 17.411], [-7.463, -5.466, 18.848], [-4.44, -3.81, 18.85], [-1.369, -2.124, 18.847], [-7.469, -8.797, 18.818], [-4.45, -7.158, 18.838], [-4.421, -0.47, 18.818], [-4.413, -10.455, 18.815], [-3.403, -5.484, 20.413], [-6.426, -3.807, 20.44], [-3.37, -2.117, 20.426], [-3.394, -8.812, 20.407], [-6.457, -7.147, 20.433], [-0.334, -0.467, 20.436], [-6.41, -10.433, 20.393]]}}], "notes_on_the_results": {"notes": ["in cell 1 one or more of the contact's atoms have at least four O neighbours, as in their oxide, which the mixed layer's thickness can miss; the barrier is that of this reacted interface", "in cell 1 the two interfaces together hold much more O than the semiconductor's formula gives, as the search could add and remove atoms; a real contact with less O to draw on could have another barrier", "at electron barriers under 0.31 eV the Fermi level is inside r²SCAN's own conduction band, whose electrons may hold the barrier up", "a negative interface energy may mean that the two crystals gain by reacting, or may come from where a free chemical potential was put in its range. The barrier is that of the arrangements found, and another search could give a different one", "the search could add or remove atoms at the chemical potentials given, as if from a reservoir, and the interface energy includes what that gained; had the two crystals been their only source, with pure elements left over, the same cells would give 2.17 J/m², or less if those elements reacted in turn", "the valence edge is the highest level on the k-mesh, without spin–orbit coupling, so the gap and the hole barrier may be a little over this method's converged values"]}, "run_times": ["structure search with the learned potential PET-MAD (234 atoms): 1,777 s on 16 vCPUs (AMD EPYC).", "r²SCAN relaxation (234 atoms): 491 s on 16 vCPUs (AMD EPYC).", "r²SCAN single point (234 atoms): 868 s on 16 vCPUs (AMD EPYC)."]}